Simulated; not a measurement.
{"material": "Au(001) on Ni₂Si(210) (Co₂Si structure)", "family": "metal films on silicides and a germanide", "design": {"metal": "Au(001)", "substrate": "Ni2Si(210)"}, "interface": "Au(001) on Ni₂Si(210) (Co₂Si structure)", "metal_structure": "fcc", "model": "A clean film on a clean face, at 0 K. It is strained to a common cell with at least six of its atoms to a layer, and never to a smaller one or a multiple of that, even where the two lattices match, so it usually meets the face at many different sites. The work of adhesion is the work to part them, or twice the metal's surface energy if that is less. The contact angle follows from it by the Young–Dupré equation.", "method": "r²SCAN+rVV10 with PAW at 450 eV, in the DFT code. The learned potential PET-MAD searched for the face's reconstruction and the film's placing, and DFT relaxed the lowest that it found, with the ceramic's lower half held and the film's outer layers rigid. There is no dipole correction. Each material's crystal and surface energy, and an insulator's band edges, were calculated once beforehand, and aren't among this design's timed runs.", "check_against_measurements": {"summary": "No measurement of wetting was found for these crystals, so the values are unchecked. On insulating oxides and halides, the same method's changes were 0.73 J/m² off, against 0.84 for predicting none.", "properties": {}}, "work_of_adhesion_J_per_m2": 2.78, "work_to_part_J_per_m2": 2.78, "work_to_part_before_sides_relax_J_per_m2": 2.94, "work_to_part_by_PET_MAD_J_per_m2": 2.07, "given_back_as_sides_relax_J_per_m2": {"film": 0.09, "ceramic": 0.07}, "contact_angle_degrees": 7, "metal_surface_energy_J_per_m2": 1.39, "ceramic_surface_energy_mean_of_both_faces_J_per_m2": 2.19, "first_layer_above_highest_ceramic_atom_angstrom": 1.84, "first_layer_to_nearest_ceramic_atom": {"Au–Si": {"least_angstrom": 2.38, "mean_angstrom": 2.76, "film_atoms": 15, "film_atoms_near_the_least": 8, "near_means_within_angstrom": 0.35}, "Au–Ni": {"least_angstrom": 2.47, "mean_angstrom": 2.63, "film_atoms": 15, "film_atoms_near_the_least": 13, "near_means_within_angstrom": 0.35}}, "in_the_top_angstrom_of_a_cell_of_the_bare_face": "4 Si and 8 Ni", "area_angstrom2": 124.1, "film_principal_strains": [0.0196, -0.0347], "angle_as_laid_between_film_shortest_in_plane_bond_and_face_shortest_repeat_degrees": 0.0, "k_mesh": [3, 2, 1], "crystals": ["Ni₂Si is indexed in Pnma, with a = 4.908 Å, b = 3.693 Å, c = 6.997 Å, as DFT relaxed it. It started from the Crystallography Open Database's entry 2310985, which PET-MAD relaxed first."], "structure_relaxed_by_PET_MAD": {"cell_angstrom": [[-8.869, 0.0, 0.0], [0.0, -13.993, 0.0], [0.0, 0.0, 28.242]], "elements": ["Si", "Si", "Si", "Si", "Ni", "Ni", "Ni", "Ni", "Ni", "Ni", "Ni", "Ni", "Ni", "Ni", "Ni", "Ni", "Ni", "Ni", "Ni", "Ni", "Si", "Si", "Si", "Si", "Si", "Si", "Si", "Si", "Ni", "Ni", "Ni", "Ni", "Ni", "Ni", "Ni", "Ni", "Ni", "Ni", "Ni", "Ni", "Ni", "Ni", "Ni", "Ni", "Si", "Si", "Si", "Si", "Si", "Si", "Si", "Si", "Ni", "Ni", "Ni", "Ni", "Ni", "Ni", "Ni", "Ni", "Ni", "Ni", "Ni", "Ni", "Ni", "Ni", "Ni", "Ni", "Si", "Si", "Si", "Si", "Si", "Si", "Si", "Si", "Ni", "Ni", "Ni", "Ni", "Ni", "Ni", "Ni", "Ni", "Ni", "Ni", "Ni", "Ni", "Ni", "Ni", "Ni", "Ni", "Si", "Si", "Si", "Si", "Si", "Si", "Si", "Si", "Ni", "Ni", "Ni", "Ni", "Ni", "Ni", "Ni", "Ni", "Ni", "Ni", "Ni", "Ni", "Ni", "Ni", "Ni", "Ni", "Si", "Si", "Si", "Si", "Au", "Au", "Au", "Au", "Au", "Au", "Au", "Au", "Au", "Au", "Au", "Au", "Au", "Au", "Au", "Au", "Au", "Au", "Au", "Au", "Au", "Au", "Au", "Au", "Au", "Au", "Au", "Au", "Au", "Au", "Au", "Au", "Au", "Au", "Au", "Au", "Au", "Au", "Au", "Au", "Au", "Au", "Au", "Au", "Au", "Au", "Au", "Au", "Au", "Au", "Au", "Au", "Au", "Au", "Au", "Au", "Au", "Au", "Au", "Au"], "positions_angstrom": [[-1.596, -2.66, 5.5], [-1.596, -9.656, 5.5], [-6.028, -0.834, 5.505], [-6.028, -7.83, 5.505], [-3.772, -1.402, 5.677], [-3.772, -8.399, 5.677], [-8.207, -2.094, 5.678], [-8.207, -9.091, 5.678], [-5.788, -3.06, 5.796], [-5.788, -10.057, 5.796], [-1.353, -0.432, 5.795], [-1.353, -7.429, 5.795], [-3.391, -3.896, 6.119], [-3.391, -10.893, 6.119], [-7.825, -6.596, 6.119], [-7.825, -13.593, 6.119], [-5.504, -5.605, 6.186], [-5.504, -12.601, 6.186], [-1.068, -4.884, 6.185], [-1.068, -11.881, 6.185], [-3.207, -6.155, 6.126], [-3.207, -13.152, 6.126], [-7.64, -4.338, 6.125], [-7.64, -11.335, 6.125], [-4.586, -2.676, 7.607], [-4.586, -9.673, 7.607], [-0.152, -0.822, 7.606], [-0.152, -7.818, 7.606], [-2.364, -2.039, 7.647], [-2.364, -9.035, 7.647], [-6.799, -1.458, 7.648], [-6.799, -8.455, 7.648], [-0.03, -3.11, 7.784], [-0.03, -10.106, 7.784], [-4.464, -0.388, 7.783], [-4.464, -7.385, 7.783], [-6.468, -3.942, 8.124], [-6.468, -10.939, 8.124], [-2.033, -6.552, 8.124], [-2.033, -13.548, 8.124], [-8.604, -5.551, 8.273], [-8.604, -12.548, 8.273], [-4.169, -4.944, 8.274], [-4.169, -11.94, 8.274], [-6.369, -6.212, 8.234], [-6.369, -13.209, 8.234], [-1.935, -4.281, 8.233], [-1.935, -11.278, 8.233], [-7.666, -2.701, 9.642], [-7.666, -9.698, 9.642], [-3.232, -0.797, 9.642], [-3.232, -7.794, 9.642], [-5.446, -2.051, 9.647], [-5.446, -9.048, 9.647], [-1.012, -1.447, 9.647], [-1.012, -8.444, 9.647], [-3.131, -3.079, 9.795], [-3.131, -10.076, 9.795], [-7.565, -0.419, 9.795], [-7.565, -7.416, 9.795], [-0.69, -3.904, 10.155], [-0.686, -10.919, 10.152], [-5.135, -6.576, 10.186], [-5.137, -13.579, 10.185], [-2.844, -5.529, 10.291], [-2.842, -12.522, 10.306], [-7.24, -4.966, 10.294], [-7.248, -11.953, 10.307], [-0.612, -6.21, 10.274], [-0.632, -13.21, 10.248], [-5.03, -4.276, 10.314], [-5.044, -11.282, 10.294], [-6.316, -0.772, 11.792], [-6.311, -7.77, 11.776], [-1.887, -2.713, 11.778], [-1.854, -9.723, 11.729], [-4.11, -1.5, 11.679], [-4.119, -8.477, 11.683], [-8.526, -1.996, 11.67], [-8.517, -9.028, 11.67], [-6.238, -3.046, 11.851], [-6.218, -10.062, 11.858], [-1.84, -0.421, 11.803], [-1.799, -7.443, 11.813], [-3.808, -3.916, 12.264], [-3.776, -10.909, 12.192], [-8.229, -6.604, 12.192], [-8.253, -13.584, 12.107], [-1.485, -4.99, 12.234], [-1.457, -11.965, 12.301], [-5.924, -5.493, 12.37], [-5.951, -12.524, 12.374], [-3.754, -6.235, 12.303], [-3.747, -13.22, 12.324], [-8.162, -4.276, 12.269], [-8.102, -11.286, 12.367], [-0.655, -0.799, 13.745], [-0.586, -7.773, 13.88], [-5.096, -2.718, 13.883], [-4.994, -9.704, 13.811], [-7.251, -1.393, 13.851], [-7.222, -8.475, 13.782], [-2.825, -2.008, 13.821], [-2.76, -8.963, 13.703], [-0.476, -3.021, 13.782], [-0.454, -10.065, 13.858], [-4.877, -0.468, 13.889], [-4.9, -7.422, 13.923], [-6.998, -3.964, 14.172], [-6.92, -10.923, 14.293], [-2.461, -6.524, 14.086], [-2.445, -13.44, 14.152], [-4.516, -4.923, 14.463], [-4.535, -11.95, 14.313], [-0.178, -5.466, 14.235], [-0.017, -12.627, 14.229], [-2.299, -4.265, 14.27], [-2.356, -11.138, 14.286], [-6.885, -6.248, 14.36], [-6.685, -13.178, 14.519], [-8.626, -23.007, 16.156], [-8.681, -20.3, 16.579], [-8.723, -17.499, 16.262], [-8.931, -14.637, 16.196], [-8.817, -25.716, 16.545], [-5.712, -23.099, 16.152], [-5.661, -20.329, 16.463], [-5.792, -17.492, 16.446], [-5.983, -14.744, 16.335], [-5.871, -25.886, 16.576], [-11.602, -23.042, 16.319], [-11.687, -20.259, 16.543], [-11.77, -17.452, 16.456], [-11.949, -14.728, 16.277], [-11.78, -25.932, 16.484], [-10.287, -24.447, 18.586], [-10.205, -21.686, 18.563], [-10.217, -18.834, 18.591], [-10.264, -16.048, 18.464], [-10.278, -13.291, 18.526], [-7.308, -24.435, 18.582], [-7.231, -21.694, 18.542], [-7.275, -18.848, 18.589], [-7.374, -16.066, 18.483], [-7.363, -13.296, 18.591], [-4.352, -24.465, 18.542], [-4.301, -21.721, 18.56], [-4.33, -18.877, 18.628], [-4.378, -16.061, 18.563], [-4.371, -13.296, 18.578], [-8.785, -23.066, 20.692], [-8.785, -20.267, 20.692], [-8.785, -17.468, 20.692], [-8.785, -14.67, 20.692], [-8.785, -25.864, 20.692], [-5.829, -23.066, 20.692], [-5.829, -20.267, 20.692], [-5.829, -17.468, 20.692], [-5.829, -14.67, 20.692], [-5.829, -25.864, 20.692], [-11.741, -23.066, 20.692], [-11.741, -20.267, 20.692], [-11.741, -17.468, 20.692], [-11.741, -14.67, 20.692], [-11.741, -25.864, 20.692], [-10.263, -24.465, 22.742], [-10.263, -21.666, 22.742], [-10.263, -18.868, 22.742], [-10.263, -16.069, 22.742], [-10.263, -13.27, 22.742], [-7.307, -24.465, 22.742], [-7.307, -21.666, 22.742], [-7.307, -18.868, 22.742], [-7.307, -16.069, 22.742], [-7.307, -13.27, 22.742], [-4.351, -24.465, 22.742], [-4.351, -21.666, 22.742], [-4.351, -18.868, 22.742], [-4.351, -16.069, 22.742], [-4.351, -13.27, 22.742]]}, "structure_relaxed_by_DFT": {"cell_angstrom": [[-8.869, 0.0, 0.0], [0.0, -13.993, 0.0], [0.0, 0.0, 28.242]], "elements": ["Si", "Si", "Si", "Si", "Ni", "Ni", "Ni", "Ni", "Ni", "Ni", "Ni", "Ni", "Ni", "Ni", "Ni", "Ni", "Ni", "Ni", "Ni", "Ni", "Si", "Si", "Si", "Si", "Si", "Si", "Si", "Si", "Ni", "Ni", "Ni", "Ni", "Ni", "Ni", "Ni", "Ni", "Ni", "Ni", "Ni", "Ni", "Ni", "Ni", "Ni", "Ni", "Si", "Si", "Si", "Si", "Si", "Si", "Si", "Si", "Ni", "Ni", "Ni", "Ni", "Ni", "Ni", "Ni", "Ni", "Ni", "Ni", "Ni", "Ni", "Ni", "Ni", "Ni", "Ni", "Si", "Si", "Si", "Si", "Si", "Si", "Si", "Si", "Ni", "Ni", "Ni", "Ni", "Ni", "Ni", "Ni", "Ni", "Ni", "Ni", "Ni", "Ni", "Ni", "Ni", "Ni", "Ni", "Si", "Si", "Si", "Si", "Si", "Si", "Si", "Si", "Ni", "Ni", "Ni", "Ni", "Ni", "Ni", "Ni", "Ni", "Ni", "Ni", "Ni", "Ni", "Ni", "Ni", "Ni", "Ni", "Si", "Si", "Si", "Si", "Au", "Au", "Au", "Au", "Au", "Au", "Au", "Au", "Au", "Au", "Au", "Au", "Au", "Au", "Au", "Au", "Au", "Au", "Au", "Au", "Au", "Au", "Au", "Au", "Au", "Au", "Au", "Au", "Au", "Au", "Au", "Au", "Au", "Au", "Au", "Au", "Au", "Au", "Au", "Au", "Au", "Au", "Au", "Au", "Au", "Au", "Au", "Au", "Au", "Au", "Au", "Au", "Au", "Au", "Au", "Au", "Au", "Au", "Au", "Au"], "positions_angstrom": [[-1.596, -2.66, 5.5], [-1.596, -9.656, 5.5], [-6.028, -0.834, 5.505], [-6.028, -7.83, 5.505], [-3.772, -1.402, 5.677], [-3.772, -8.399, 5.677], [-8.207, -2.094, 5.678], [-8.207, -9.091, 5.678], [-5.788, -3.06, 5.796], [-5.788, -10.057, 5.796], [-1.353, -0.432, 5.795], [-1.353, -7.429, 5.795], [-3.391, -3.896, 6.119], [-3.391, -10.893, 6.119], [-7.825, -6.596, 6.119], [-7.825, -13.593, 6.119], [-5.504, -5.605, 6.186], [-5.504, -12.601, 6.186], [-1.068, -4.884, 6.185], [-1.068, -11.881, 6.185], [-3.207, -6.155, 6.126], [-3.207, -13.152, 6.126], [-7.64, -4.338, 6.125], [-7.64, -11.335, 6.125], [-4.586, -2.676, 7.607], [-4.586, -9.673, 7.607], [-0.152, -0.822, 7.606], [-0.152, -7.818, 7.606], [-2.364, -2.039, 7.647], [-2.364, -9.035, 7.647], [-6.799, -1.458, 7.648], [-6.799, -8.455, 7.648], [-0.03, -3.11, 7.784], [-0.03, -10.106, 7.784], [-4.464, -0.388, 7.783], [-4.464, -7.385, 7.783], [-6.468, -3.942, 8.124], [-6.468, -10.939, 8.124], [-2.033, -6.552, 8.124], [-2.033, -13.548, 8.124], [-8.604, -5.551, 8.273], [-8.604, -12.548, 8.273], [-4.169, -4.944, 8.274], [-4.169, -11.94, 8.274], [-6.369, -6.212, 8.234], [-6.369, -13.209, 8.234], [-1.935, -4.281, 8.233], [-1.935, -11.278, 8.233], [-7.666, -2.701, 9.642], [-7.666, -9.698, 9.642], [-3.232, -0.797, 9.642], [-3.232, -7.794, 9.642], [-5.446, -2.051, 9.647], [-5.446, -9.048, 9.647], [-1.012, -1.447, 9.647], [-1.012, -8.444, 9.647], [-3.131, -3.079, 9.795], [-3.131, -10.076, 9.795], [-7.565, -0.419, 9.795], [-7.565, -7.416, 9.795], [-0.683, -3.909, 10.142], [-0.684, -10.926, 10.136], [-5.127, -6.57, 10.165], [-5.13, -13.574, 10.166], [-2.824, -5.549, 10.284], [-2.828, -12.543, 10.307], [-7.222, -4.949, 10.285], [-7.235, -11.936, 10.305], [-0.585, -6.201, 10.288], [-0.605, -13.205, 10.27], [-5.001, -4.285, 10.33], [-5.018, -11.292, 10.307], [-6.315, -0.791, 11.748], [-6.31, -7.791, 11.721], [-1.89, -2.693, 11.74], [-1.862, -9.703, 11.686], [-4.094, -1.45, 11.688], [-4.103, -8.433, 11.687], [-8.512, -2.027, 11.666], [-8.509, -9.074, 11.677], [-6.226, -3.059, 11.834], [-6.206, -10.071, 11.842], [-1.819, -0.411, 11.809], [-1.782, -7.432, 11.801], [-3.79, -3.889, 12.241], [-3.758, -10.89, 12.172], [-8.206, -6.624, 12.166], [-8.226, -13.599, 12.097], [-1.466, -4.962, 12.226], [-1.424, -11.937, 12.299], [-5.894, -5.526, 12.351], [-5.909, -12.554, 12.356], [-3.707, -6.193, 12.327], [-3.688, -13.186, 12.368], [-8.124, -4.31, 12.276], [-8.054, -11.324, 12.392], [-0.634, -0.834, 13.723], [-0.57, -7.816, 13.802], [-5.098, -2.696, 13.834], [-4.986, -9.681, 13.753], [-7.216, -1.372, 13.812], [-7.185, -8.444, 13.752], [-2.804, -2.061, 13.819], [-2.733, -8.998, 13.683], [-0.46, -3.056, 13.75], [-0.418, -10.104, 13.858], [-4.83, -0.454, 13.905], [-4.878, -7.402, 13.909], [-6.982, -3.944, 14.155], [-6.888, -10.893, 14.284], [-2.427, -6.568, 14.085], [-2.396, -13.461, 14.168], [-4.482, -4.892, 14.421], [-4.504, -11.919, 14.291], [-0.146, -5.512, 14.2], [0.034, -12.674, 14.213], [-2.247, -4.321, 14.292], [-2.316, -11.159, 14.29], [-6.846, -6.22, 14.346], [-6.63, -13.154, 14.498], [-8.566, -22.967, 16.072], [-8.675, -20.275, 16.541], [-8.729, -17.481, 16.216], [-8.982, -14.62, 16.17], [-8.824, -25.678, 16.48], [-5.646, -23.092, 16.092], [-5.61, -20.322, 16.398], [-5.774, -17.499, 16.385], [-6.031, -14.754, 16.29], [-5.872, -25.865, 16.527], [-11.542, -23.049, 16.279], [-11.649, -20.263, 16.514], [-11.764, -17.452, 16.416], [-11.98, -14.734, 16.242], [-11.778, -25.946, 16.455], [-10.288, -24.447, 18.493], [-10.176, -21.692, 18.482], [-10.204, -18.831, 18.508], [-10.267, -16.05, 18.376], [-10.271, -13.292, 18.436], [-7.31, -24.431, 18.499], [-7.195, -21.702, 18.425], [-7.251, -18.86, 18.491], [-7.384, -16.083, 18.393], [-7.371, -13.303, 18.468], [-4.35, -24.461, 18.44], [-4.285, -21.724, 18.459], [-4.323, -18.875, 18.529], [-4.388, -16.06, 18.468], [-4.378, -13.3, 18.489], [-8.778, -23.07, 20.542], [-8.778, -20.271, 20.542], [-8.778, -17.472, 20.542], [-8.778, -14.674, 20.542], [-8.778, -25.868, 20.542], [-5.822, -23.07, 20.542], [-5.822, -20.271, 20.542], [-5.822, -17.472, 20.542], [-5.822, -14.674, 20.542], [-5.822, -25.868, 20.542], [-11.734, -23.07, 20.542], [-11.734, -20.271, 20.542], [-11.734, -17.472, 20.542], [-11.734, -14.674, 20.542], [-11.734, -25.868, 20.542], [-10.256, -24.469, 22.592], [-10.256, -21.67, 22.592], [-10.256, -18.872, 22.592], [-10.256, -16.073, 22.592], [-10.256, -13.274, 22.592], [-7.3, -24.469, 22.592], [-7.3, -21.67, 22.592], [-7.3, -18.872, 22.592], [-7.3, -16.073, 22.592], [-7.3, -13.274, 22.592], [-4.344, -24.469, 22.592], [-4.344, -21.67, 22.592], [-4.344, -18.872, 22.592], [-4.344, -16.073, 22.592], [-4.344, -13.274, 22.592]]}, "run_times": ["search of a film's placings with PET-MAD (180 atoms): 147 s on 16 vCPUs (AMD EPYC).", "r²SCAN+rVV10 relaxation of a slab, 5 runs (60 to 180 atoms): 77 to 524 s each on 16 vCPUs (AMD EPYC, Intel Xeon)."]}